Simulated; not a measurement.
{"formula": "Mg2Rh2Ge", "space_group": "P4/mbm", "property": "electric field gradients and quadrupole couplings", "method": {"name": "r²SCAN", "program": "dft", "known_error": "In our tests on 74 crystals, 83 quadrupole couplings of various elements lay typically 10% from the measured ones, and within 25% four times in five, though small ones can be far off."}, "notes": ["The gradients are for atoms at rest. Vzz is the tensor's principal value of largest size. A coupling is the size of eQVzz/h, for the isotope's tabulated quadrupole moment Q (Stone, IAEA, INDC(NDS)-0833, 2021)."], "caution": "Some of these results are doubtful; see the notes after them.", "structure": {"cell": {"a": 6.243, "c": 4.233}, "sites": [["Mg", "4g", 0.1625, 0.6625, 0], ["Rh", "4h", 0.3507, 0.8507, 0.5], ["Ge", "2b", 0, 0, 0.5]], "relaxed_in": "r²SCAN", "starting_structure": "a calculated one from the Open Quantum Materials Database"}, "values": {"sites": {"Mg": {"Vzz_1e21_V_per_m2": 1.84, "asymmetry": 0.56, "Vzz_axis": "at right angles to c", "isotope": "25Mg", "quadrupole_coupling_size_MHz": 8.87, "highest_NQR_line_MHz": 2.52}, "Rh": {"Vzz_1e21_V_per_m2": 3.9, "asymmetry": 0.58}, "Ge": {"Vzz_1e21_V_per_m2": 16.8, "asymmetry": 0.0, "isotope": "73Ge", "quadrupole_coupling_size_MHz": 79.7, "highest_NQR_line_MHz": 13.3}}}, "ground_state": {"method": "r²SCAN", "program": "dft", "energy_above_hull_meV_per_atom": 24, "magnetic_order": "none"}, "notes_on_the_results": {"notes": ["At Rh and Ge, a coarser mesh of k-points may change the gradient by up to a quarter, or by 0.04 × 10²¹ V/m² where it is small."]}, "run_times": {"this_property": ["r²SCAN single point with electric field gradients (10 atoms, 2,420 k-points): 20 s on 16 vCPUs (AMD EPYC).", "r²SCAN single point with electric field gradients (10 atoms, 1,152 k-points): 31 s on 4 vCPUs (AMD EPYC).", "Together these used 7.4 vCPU-minutes."]}}